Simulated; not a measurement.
{"material": "amorphous Y₂O₃", "defect": "interstitial Cu", "method": "These results are calculated by density functional theory, in the hybrid HSE06 unless a key names another functional. The film is modelled by 6 periodic cells, with no surface, which were chosen from 12 for a low energy and a wide gap. First the learned potential PET-MAD-S 1.6 quenched them from the melt at about 600 K/ps, with springs to keep hot anions from pairing. r²SCAN then aged each by keeping whichever of over 100 local disturbances lowered it, and r²SCAN+rVV10 relaxed it to zero stress. Plain r²SCAN then relaxed its atoms once more. Each site is a random hollow of a cell. The film only relaxes about the defect, and isn't melted or annealed with it, so an impurity that was there during growth may be bonded otherwise. The search can move the defect by a bond or more, and to another place at each charge. Our plane-wave PAW DFT code relaxed each charge at fixed volume and spin, first in r²SCAN (500 eV) from distorted starts and from the neighbouring charges' structures, and then in HSE06 (450 eV) from the best of those, at the k-point (¼, ¼, ¼), with Γ too for the band edges. Spin–orbit coupling and zero-point motion are left out. Charged cells have Kumagai and Oba's correction, and vertical levels that of Gake et al., both in our own code, with the film's dielectric constants from perturbation theory in r²SCAN, at Γ in one to three of its cells.", "known_error": "In our tests, mostly on vacancies, H and main-group guests in oxides and nitrides, a site's thermodynamic level in HSE06 moved by 0.05 eV in VASP at the same structures (root mean square), by 0.2 in a cell four times as large, and by 0.2 with 60% more starts, which moved a mean of six sites by 0.1. Most hardly moved, and a few by 1 eV or more. Those starts moved HSE06's vertical levels by 0.4 eV, and formation energies in both HSE06 and r²SCAN by 0.2, apart from two sites in Si₃N₄. Where we compared them, HSE06's gaps of such cells lay from about 1.5 eV under measured ones (SiO₂ and AlN) to about 1 over (Nb₂O₅), so whether a level near an edge is in a real film's gap isn't settled.", "check_against_measurements": "In HSE06, eleven vertical levels in amorphous oxides were 0.9 eV from measured absorption, photoemission and detrapping energies (root mean square), which misses our bar of 0.6, though an absorption also has the attraction that these leave out. The error in a change was 1.2 eV, against 2.1 for predicting none. HSE06's thermodynamic levels in two silicate glasses failed against redox potentials in melts: under 80% of pairs were in order, and changes were worse than predicting none. A melt compensates each charge and these cells don't, and the errors follow the defect's charge, by about 1 eV for each unit.", "definitions": "A level is the Fermi level at which two relaxed charges are equal in energy, whatever barrier lies between them. A vertical level keeps the atoms of its first charge, and has no attraction between electron and hole. Each method's edges are its own highest filled and lowest empty levels of the same cell with nothing added. They can be tail states, and they and the film's own traps can lie on the miscoordinated atoms that a fast quench leaves. U is the level at which a charge gains an electron less that at which it loses one. It is given only at sites where every carrier is on or beside the defect, and the spin on the Cu changes in both steps with no bond between anions made or broken, so its mean needn't be the difference of the mean levels. A carrier counts as spread if under about half of it lies in a sphere of 15 atoms' volume. So small a cell can't hold a shallow, hydrogen-like state. A state with no unpaired electron is spin-restricted. Each method has its own state of each charge, which is the lowest that it found, except that one with a spread carrier has to be 0.7 eV lower to count, and one with a carrier trapped elsewhere 0.5 eV. Charges that weren't tried can be lower, as the film itself can trap further carriers. A bond is any contact within 0.45 Å of the covalent radii's sum that no third atom bridges at over 80°. Formation energies have the Fermi level at the method's own valence edge, and exchange atoms with fcc Cu. They leave out what the glass itself gained, where undoing the defect shows a gain. If the Cu held all the change, its formal valence would be the charge. An atom's spin or share is that in its Voronoi cell.", "charges_tried": ["+3", "+2", "+1", "0", "−1"], "site": "2 of 6", "place_angstrom": [6.68, 9.44, 2.37], "the_host_cells_atoms_by_number_of_bonds_in_r2scan": {"O": {"3": 4, "4": 47, "5": 11, "6": 1}, "Y": {"5": 3, "6": 27, "7": 12}}, "structure_before_relaxing_made_from_the_r2scan_host": {"lattice_angstrom": [[11.455, 0.092, 0.089], [0.092, 11.572, -0.126], [0.09, -0.124, 11.455]], "positions_angstrom": {"O1": [4.15, 7.59, 1.45], "O2": [3.32, 0.15, 6.39], "O3": [8.5, 4.75, 6.51], "O4": [3.83, 10.41, 1.2], "O5": [8.92, -0.12, 9.25], "O6": [6.04, 8.79, 7.03], "O7": [9.26, 0.54, 0.74], "O8": [3.21, 8.21, 4.24], "O9": [7.37, 13.41, 3.68], "O10": [1.26, 9.61, 11.35], "O11": [6.5, 11.57, 6.21], "O12": [5.16, 11.05, 3.72], "O13": [8.3, 5.73, 9.24], "O14": [3.01, 2.7, 5.67], "O15": [9.29, 10.28, 6.3], "O16": [1.17, 6.9, 1.52], "O17": [6.45, 7.54, 3.89], "O18": [9.6, 9.3, 11.13], "O19": [0.4, 8.62, 5.49], "O20": [8.01, 2.88, 9.54], "O21": [9.29, 7.41, 6.0], "O22": [3.98, 9.68, 9.86], "O23": [5.86, 2.96, 6.08], "O24": [5.26, 3.22, 8.71], "O25": [3.63, 4.9, 2.21], "O26": [6.92, 2.19, 1.05], "O27": [11.32, 3.53, 6.54], "O28": [2.97, 9.13, 7.36], "O29": [8.6, 8.38, 8.49], "O30": [8.04, 9.95, 3.77], "O31": [5.69, 5.8, 7.68], "O32": [11.65, 6.33, 7.05], "O33": [6.07, 7.44, 9.97], "O34": [3.59, 5.32, 4.93], "O35": [9.76, 6.69, 3.42], "O36": [2.46, 3.6, 8.33], "O37": [0.7, 0.8, 0.2], "O38": [7.3, 8.3, 1.05], "O39": [4.67, 4.47, 11.12], "O40": [4.44, 2.32, 3.11], "O41": [-0.59, 4.27, 9.55], "O42": [10.25, 3.59, 0.99], "O43": [6.17, 0.18, 9.04], "O44": [7.22, 5.12, 11.94], "O45": [0.8, 5.19, 4.1], "O46": [1.7, 10.59, 3.31], "O47": [2.89, 6.92, 9.91], "O48": [2.9, 0.8, 9.14], "O49": [0.15, 7.43, 9.55], "O50": [6.61, 10.89, 0.46], "O51": [6.46, 4.93, 3.2], "O52": [9.55, 3.8, 3.85], "O53": [9.9, 0.8, 3.59], "O54": [0.5, 0.48, 5.97], "O55": [8.9, 1.73, 6.65], "O56": [0.16, 10.06, 8.44], "O57": [1.88, 4.11, 11.0], "O58": [9.65, 6.49, 0.62], "O59": [10.59, 9.57, 2.28], "O60": [4.03, 1.57, 0.29], "O61": [0.95, 2.18, 3.07], "O62": [2.92, 6.2, 7.37], "O63": [-0.2, 1.56, 8.88], "Y64": [9.75, 3.48, 7.99], "Y65": [6.03, 9.42, 4.78], "Y66": [4.6, 6.49, 3.45], "Y67": [7.4, 3.78, 4.8], "Y68": [0.33, 2.67, 10.79], "Y69": [7.76, 6.56, 2.3], "Y70": [6.23, 4.97, 9.73], "Y71": [1.9, -1.37, 5.56], "Y72": [1.86, 8.81, 9.34], "Y73": [5.47, 3.79, 1.54], "Y74": [1.27, 5.49, 8.82], "Y75": [7.63, 10.21, 7.83], "Y76": [5.14, 0.53, 1.92], "Y77": [10.67, 8.26, 7.6], "Y78": [8.28, 7.58, 10.51], "Y79": [7.5, 0.82, 10.76], "Y80": [4.35, 10.89, 8.0], "Y81": [6.79, 1.95, 7.79], "Y82": [10.51, 11.75, 7.42], "Y83": [4.1, 4.32, 6.89], "Y84": [-0.35, 5.28, 2.22], "Y85": [9.95, 8.81, 4.38], "Y86": [8.99, 4.65, -0.48], "Y87": [1.83, 1.78, 7.3], "Y88": [1.93, 6.74, 5.53], "Y89": [11.24, 8.05, 11.92], "Y90": [11.06, 2.31, 4.8], "Y91": [4.47, 7.55, 8.27], "Y92": [2.95, 5.94, 0.39], "Y93": [11.67, 0.2, 2.39], "Y94": [2.51, 8.91, 2.22], "Y95": [10.78, 11.05, 10.46], "Y96": [3.64, 2.83, 10.08], "Y97": [8.29, 11.86, 4.87], "Y98": [7.64, 6.74, 7.28], "Y99": [2.63, 3.6, 3.69], "Y100": [5.28, 8.99, 0.15], "Y101": [8.83, 2.24, 2.2], "Y102": [10.34, 5.51, 5.44], "Y103": [4.73, 1.3, 5.06], "Y104": [2.81, -0.21, 11.18], "Y105": [8.48, 10.14, 1.53], "Cu106": [6.68, 9.44, 2.37]}}, "gap_in_hse06_ev": 5.22, "gap_in_r2scan_ev": 4.22, "levels": [{"charges": "+3/+2", "above_valence_edge_in_hse06_ev": 0.59, "below_conduction_edge_in_hse06_ev": 4.63, "above_valence_edge_in_r2scan_ev": 0.19}, {"charges": "+2/+1", "above_valence_edge_in_hse06_ev": 1.52, "below_conduction_edge_in_hse06_ev": 3.71, "above_valence_edge_in_r2scan_ev": 0.81}, {"charges": "+1/0", "above_valence_edge_in_hse06_ev": 4.46, "below_conduction_edge_in_hse06_ev": 0.77, "above_valence_edge_in_r2scan_ev": 3.61}, {"charges": "0/−1", "above_valence_edge_in_hse06_ev": 3.79, "below_conduction_edge_in_hse06_ev": 1.43, "above_valence_edge_in_r2scan_ev": 3.12}, {"charges": "+1/−1", "above_valence_edge_in_hse06_ev": 4.12, "below_conduction_edge_in_hse06_ev": 1.1, "above_valence_edge_in_r2scan_ev": 3.36}], "vertical_levels": [{"from_charge": "+3", "to_charge": "+2", "above_valence_edge_in_hse06_ev": 2.23, "below_conduction_edge_in_hse06_ev": 2.99}, {"from_charge": "+2", "to_charge": "+1", "above_valence_edge_in_hse06_ev": 2.93, "below_conduction_edge_in_hse06_ev": 2.29}, {"from_charge": "+1", "to_charge": "+2", "above_valence_edge_in_hse06_ev": -0.14, "below_conduction_edge_in_hse06_ev": 5.36, "notes_on_hse06": ["Here it lies within the valence band."]}, {"from_charge": "+1", "to_charge": "0", "above_valence_edge_in_hse06_ev": 5.18, "below_conduction_edge_in_hse06_ev": 0.04}, {"from_charge": "0", "to_charge": "+1", "above_valence_edge_in_hse06_ev": 3.64, "below_conduction_edge_in_hse06_ev": 1.58}, {"from_charge": "−1", "to_charge": "0", "above_valence_edge_in_hse06_ev": 2.62, "below_conduction_edge_in_hse06_ev": 2.6}], "u_by_charge_in_hse06_ev": {"+2": 0.93, "+1": 2.94, "0": -0.66}, "gained_by_the_glass_itself_in_hse06_ev": 0.08, "gained_by_the_glass_itself_in_r2scan_ev": 0.1, "states_in_hse06": [{"charge": "+3", "unpaired_electrons": 0, "carriers": "on or beside the defect", "lowest_of_the_charges_tried_at_fermi_levels": "below 0.59 eV", "formation_energy_in_r2scan_ev": -2.45, "correction_included_in_hse06_ev": 1.14, "bonds_of_the_added_Cu": "O at 1.79, O at 1.85, O at 1.85, O at 1.88, Y at 3.38 Å", "other_minima": [{"uncorrected_energy_over_this_in_hse06_ev": 0.26, "unpaired_electrons": 0}, {"uncorrected_energy_over_this_in_hse06_ev": 0.63, "unpaired_electrons": 2}], "unpaired_electrons_tried_in_either_method": [0, 2], "starts": {"HSE06": 3, "r²SCAN": 24}, "largest_force_ev_per_angstrom": 0.02, "relaxed_positions_of_atoms_that_moved_over_0.15_angstrom": {"O1": [4.27, 7.56, 1.58], "O2": [3.69, -0.43, 5.91], "O3": [8.49, 4.93, 6.26], "O6": [5.75, 9.05, 7.47], "O8": [3.45, 8.11, 4.33], "O9": [7.24, 13.23, 3.67], "O10": [1.11, 9.8, 10.78], "O11": [6.5, 11.75, 6.32], "O12": [6.59, 9.95, 4.04], "O13": [8.24, 5.63, 9.07], "O14": [3.09, 2.65, 5.99], "O15": [9.15, 10.42, 6.43], "O16": [1.21, 7.56, 1.72], "O17": [6.39, 7.49, 5.02], "O18": [9.56, 9.27, 10.95], "O19": [0.5, 8.38, 5.28], "O21": [9.03, 7.58, 5.43], "O25": [3.73, 4.9, 2.34], "O27": [11.4, 3.46, 6.76], "O28": [3.03, 8.97, 7.18], "O29": [8.47, 8.29, 8.2], "O30": [8.99, 9.57, 3.61], "O31": [5.59, 5.94, 7.75], "O32": [11.39, 6.33, 6.91], "O33": [6.0, 7.37, 10.11], "O35": [10.07, 6.55, 3.02], "O36": [2.06, 3.51, 9.17], "O37": [0.78, 0.9, 0.37], "O40": [4.32, 2.12, 3.23], "O42": [10.1, 3.41, 0.92], "O43": [6.11, 0.31, 9.1], "O44": [7.22, 4.98, 11.85], "O46": [1.35, 10.32, 3.48], "O47": [2.54, 6.94, 10.04], "O49": [-0.04, 7.57, 9.22], "O51": [6.63, 5.06, 3.14], "O54": [0.52, 0.66, 6.07], "O55": [8.91, 1.95, 6.55], "O56": [0.31, 10.02, 7.67], "O57": [1.32, 4.45, 12.01], "O58": [9.59, 6.53, 0.23], "O59": [10.81, 9.91, 1.68], "O61": [0.81, 2.46, 3.18], "O62": [2.78, 6.02, 7.47], "O63": [-0.08, 1.29, 9.13], "Y64": [9.57, 3.82, 7.87], "Y65": [4.98, 9.26, 5.44], "Y66": [4.81, 6.43, 3.54], "Y68": [0.51, 2.77, 10.79], "Y69": [8.11, 6.39, 1.94], "Y71": [1.57, -1.3, 5.85], "Y72": [1.69, 8.87, 8.98], "Y74": [1.01, 5.61, 8.74], "Y76": [5.19, 0.64, 1.81], "Y77": [10.47, 8.4, 7.19], "Y78": [8.33, 7.57, 10.28], "Y82": [10.39, 11.9, 7.47], "Y84": [-0.12, 4.62, 2.23], "Y85": [11.0, 8.6, 3.43], "Y86": [9.01, 4.53, -0.6], "Y87": [1.55, 2.04, 7.56], "Y89": [11.35, 8.06, 11.57], "Y90": [10.9, 2.34, 4.96], "Y91": [4.34, 7.55, 8.56], "Y92": [2.87, 6.0, 0.54], "Y93": [11.7, 0.33, 2.5], "Y94": [2.73, 8.94, 2.43], "Y95": [10.79, 11.22, 10.59], "Y96": [3.85, 2.64, 10.03], "Y97": [8.2, 11.52, 4.76], "Y98": [7.46, 6.77, 6.99], "Y102": [10.27, 5.71, 5.13], "Y103": [4.8, 1.38, 5.2], "Y105": [8.55, 10.06, 1.38], "Cu106": [7.76, 8.59, 4.48]}}, {"charge": "+2", "unpaired_electrons": 1, "carriers": "on or beside the defect", "lowest_of_the_charges_tried_at_fermi_levels": "above 0.59 eV and below 1.52 eV", "formation_energy_in_r2scan_ev": -2.26, "correction_included_in_hse06_ev": 0.66, "bonds_of_the_added_Cu": "O at 1.81, O at 1.83, O at 1.90, Y at 3.29 Å", "atoms_with_most_spin": [{"atom": "Cu106", "spin": 0.69}, {"atom": "O21", "spin": 0.15, "from_the_added_atom_angstrom": 1.9, "bonds": "Cu at 1.90, Y at 2.30, Y at 2.34, Y at 2.38, Y at 2.64 Å"}], "unpaired_electrons_tried_in_either_method": [1], "starts": {"HSE06": 1, "r²SCAN": 21}, "largest_force_ev_per_angstrom": 0.023, "relaxed_positions_of_atoms_that_moved_over_0.15_angstrom": {"O2": [3.52, -0.35, 6.19], "O3": [8.43, 5.01, 6.17], "O4": [3.66, 10.41, 1.3], "O6": [5.71, 9.12, 7.37], "O8": [3.33, 8.09, 4.28], "O9": [7.37, 13.37, 3.44], "O10": [1.12, 9.81, 10.88], "O11": [6.53, 11.78, 6.3], "O12": [5.41, 10.91, 3.87], "O13": [8.24, 5.66, 8.95], "O14": [3.04, 2.65, 5.94], "O15": [9.17, 10.49, 6.38], "O16": [1.24, 7.23, 1.53], "O17": [6.22, 7.57, 4.9], "O18": [9.52, 9.25, 10.93], "O19": [0.4, 8.34, 5.42], "O20": [8.12, 2.88, 9.3], "O21": [9.06, 7.7, 5.56], "O26": [7.33, 2.76, 0.69], "O27": [11.41, 3.4, 6.83], "O28": [2.93, 8.88, 7.18], "O29": [8.42, 8.32, 8.28], "O30": [8.56, 9.85, 3.58], "O31": [5.57, 5.94, 7.68], "O32": [11.25, 6.22, 6.98], "O35": [9.96, 6.88, 3.11], "O36": [2.08, 3.49, 9.17], "O37": [0.79, 0.92, 0.4], "O43": [6.1, 0.37, 9.08], "O44": [7.32, 5.45, 11.59], "O46": [1.24, 10.21, 3.59], "O47": [2.67, 6.92, 9.93], "O49": [0.01, 7.53, 9.29], "O51": [6.59, 5.06, 3.03], "O54": [0.47, 0.64, 6.12], "O55": [8.87, 1.96, 6.41], "O56": [0.25, 10.04, 7.83], "O57": [1.46, 4.43, 11.93], "O58": [9.76, 6.45, 0.41], "O59": [10.75, 9.8, 1.81], "O60": [4.25, 1.55, 0.35], "O61": [1.04, 2.12, 3.36], "O62": [2.73, 5.94, 7.4], "O63": [-0.07, 1.26, 9.16], "Y64": [9.57, 4.0, 7.85], "Y65": [4.81, 9.39, 5.33], "Y66": [4.77, 6.42, 3.48], "Y67": [7.44, 3.73, 4.64], "Y68": [0.52, 2.81, 10.81], "Y69": [8.04, 6.46, 1.92], "Y71": [1.47, -1.32, 5.97], "Y72": [1.72, 8.86, 9.07], "Y73": [5.41, 3.63, 1.55], "Y74": [1.02, 5.56, 8.76], "Y76": [5.06, 0.33, 2.07], "Y77": [10.47, 8.34, 7.37], "Y78": [8.29, 7.46, 10.34], "Y82": [10.34, 12.01, 7.46], "Y84": [-0.09, 5.25, 1.92], "Y85": [10.59, 8.93, 3.79], "Y86": [8.89, 4.36, -0.53], "Y87": [1.57, 2.0, 7.56], "Y89": [11.28, 8.11, 11.66], "Y90": [10.96, 2.42, 4.94], "Y91": [4.32, 7.55, 8.44], "Y93": [11.8, 0.32, 2.56], "Y94": [2.53, 8.83, 2.39], "Y95": [10.8, 11.25, 10.52], "Y96": [3.9, 2.63, 10.04], "Y97": [8.19, 11.76, 4.76], "Y98": [7.44, 6.81, 6.99], "Y102": [10.22, 5.78, 5.06], "Y105": [8.53, 10.13, 1.32], "Cu106": [7.72, 8.5, 4.48]}}, {"charge": "+1", "unpaired_electrons": 0, "carriers": "on or beside the defect", "lowest_of_the_charges_tried_at_fermi_levels": "above 1.52 eV and below 4.12 eV", "formation_energy_in_r2scan_ev": -1.45, "correction_included_in_hse06_ev": 0.25, "bonds_of_the_added_Cu": "O at 1.80, O at 1.81, Y at 3.14 Å", "unpaired_electrons_tried_in_either_method": [0, 2], "starts": {"HSE06": 1, "r²SCAN": 20}, "largest_force_ev_per_angstrom": 0.018, "relaxed_positions_of_atoms_that_moved_over_0.15_angstrom": {"O2": [3.57, -0.38, 6.17], "O3": [8.49, 4.94, 6.32], "O6": [5.67, 9.14, 7.39], "O8": [3.36, 8.17, 4.29], "O10": [1.09, 9.76, 10.95], "O11": [6.5, 11.75, 6.34], "O12": [5.53, 11.04, 3.83], "O14": [3.04, 2.66, 5.96], "O15": [9.15, 10.44, 6.33], "O16": [1.24, 7.19, 1.55], "O17": [6.15, 7.48, 5.03], "O18": [9.58, 9.28, 10.94], "O19": [0.43, 8.48, 5.35], "O21": [9.26, 7.54, 5.67], "O27": [11.37, 3.51, 6.74], "O28": [2.84, 8.76, 7.14], "O29": [8.43, 8.32, 8.24], "O30": [8.42, 9.82, 3.51], "O33": [5.98, 7.36, 10.08], "O35": [9.93, 6.72, 3.15], "O36": [2.05, 3.48, 9.19], "O37": [0.74, 0.88, 0.35], "O43": [6.08, 0.34, 9.11], "O46": [1.52, 10.45, 3.54], "O47": [2.67, 6.92, 9.97], "O49": [0.0, 7.5, 9.35], "O51": [6.58, 5.09, 3.16], "O54": [0.47, 0.66, 6.13], "O55": [8.87, 1.96, 6.6], "O56": [0.23, 10.06, 7.92], "O57": [1.42, 4.41, 11.95], "O58": [9.64, 6.49, 0.38], "O59": [10.73, 9.67, 1.96], "O61": [0.97, 2.17, 3.31], "O62": [2.85, 5.94, 7.49], "O63": [-0.16, 1.34, 9.11], "Y64": [9.56, 3.81, 7.91], "Y65": [4.89, 9.46, 5.27], "Y66": [4.73, 6.46, 3.54], "Y68": [0.5, 2.78, 10.84], "Y69": [8.01, 6.43, 1.98], "Y71": [1.52, -1.28, 5.89], "Y72": [1.71, 8.84, 9.11], "Y74": [1.09, 5.57, 8.8], "Y77": [10.52, 8.32, 7.37], "Y78": [8.31, 7.56, 10.3], "Y82": [10.33, 11.92, 7.44], "Y83": [4.25, 4.36, 6.85], "Y84": [-0.07, 5.18, 2.03], "Y85": [10.33, 8.76, 3.94], "Y87": [1.54, 2.04, 7.56], "Y88": [2.01, 6.78, 5.67], "Y89": [11.29, 8.09, 11.73], "Y90": [10.93, 2.36, 4.92], "Y91": [4.35, 7.51, 8.45], "Y93": [11.75, 0.3, 2.54], "Y94": [2.52, 8.87, 2.39], "Y95": [10.81, 11.22, 10.47], "Y96": [3.85, 2.63, 10.07], "Y97": [8.08, 11.65, 4.73], "Y98": [7.47, 6.85, 6.88], "Y102": [10.35, 5.66, 5.2], "Y105": [8.53, 10.1, 1.32], "Cu106": [7.37, 8.53, 4.23]}}, {"charge": "0", "unpaired_electrons": 1, "carriers": "on or beside the defect", "formation_energy_in_r2scan_ev": 2.16, "bonds_of_the_added_Cu": "O at 1.82, O at 1.82, Y at 3.08 Å", "atoms_with_most_spin": [{"atom": "Cu106", "spin": 0.19}, {"atom": "Y65", "spin": 0.15, "from_the_added_atom_angstrom": 2.7, "bonds": "O at 2.25, O at 2.27, O at 2.29, O at 2.29, O at 2.38, O at 2.91, O at 3.00 Å"}], "unpaired_electrons_tried_in_either_method": [1], "starts": {"HSE06": 1, "r²SCAN": 22}, "largest_force_ev_per_angstrom": 0.019, "relaxed_positions_of_atoms_that_moved_over_0.15_angstrom": {"O2": [3.58, -0.37, 6.18], "O3": [8.51, 4.93, 6.33], "O6": [5.6, 9.16, 7.46], "O8": [3.39, 8.21, 4.3], "O10": [1.11, 9.76, 11.0], "O11": [6.44, 11.78, 6.38], "O12": [5.59, 11.09, 3.83], "O14": [3.03, 2.68, 5.97], "O15": [9.2, 10.45, 6.28], "O16": [1.26, 7.19, 1.57], "O17": [6.1, 7.4, 5.12], "O18": [9.61, 9.29, 10.93], "O19": [0.43, 8.52, 5.36], "O21": [9.3, 7.51, 5.7], "O25": [3.72, 4.91, 2.34], "O27": [11.35, 3.52, 6.7], "O28": [2.76, 8.73, 7.15], "O29": [8.43, 8.33, 8.24], "O30": [8.37, 9.72, 3.46], "O33": [5.97, 7.36, 10.08], "O35": [9.94, 6.68, 3.18], "O36": [2.04, 3.49, 9.19], "O37": [0.74, 0.89, 0.33], "O38": [7.37, 8.22, 0.9], "O43": [6.06, 0.37, 9.14], "O46": [1.57, 10.5, 3.51], "O47": [2.66, 6.93, 10.0], "O49": [-0.01, 7.5, 9.37], "O51": [6.59, 5.07, 3.18], "O54": [0.48, 0.64, 6.15], "O55": [8.85, 1.99, 6.65], "O56": [0.16, 10.09, 8.07], "O57": [1.42, 4.4, 11.96], "O58": [9.66, 6.5, 0.4], "O59": [10.73, 9.65, 1.99], "O61": [0.96, 2.15, 3.31], "O62": [2.86, 5.94, 7.52], "O63": [-0.2, 1.4, 9.08], "Y64": [9.56, 3.79, 7.94], "Y65": [4.99, 9.5, 5.3], "Y66": [4.76, 6.48, 3.56], "Y68": [0.48, 2.78, 10.84], "Y69": [8.0, 6.46, 2.02], "Y71": [1.57, -1.26, 5.83], "Y72": [1.71, 8.85, 9.14], "Y74": [1.09, 5.59, 8.82], "Y77": [10.53, 8.34, 7.38], "Y78": [8.33, 7.57, 10.29], "Y80": [4.41, 10.97, 8.14], "Y82": [10.3, 11.93, 7.42], "Y83": [4.26, 4.38, 6.86], "Y84": [-0.08, 5.16, 2.04], "Y85": [10.28, 8.72, 3.98], "Y87": [1.52, 2.06, 7.57], "Y88": [2.04, 6.84, 5.72], "Y89": [11.31, 8.09, 11.76], "Y90": [10.92, 2.31, 4.91], "Y91": [4.35, 7.52, 8.47], "Y94": [2.55, 8.88, 2.39], "Y95": [10.82, 11.2, 10.41], "Y96": [3.84, 2.64, 10.08], "Y97": [7.95, 11.52, 4.69], "Y98": [7.48, 6.84, 6.87], "Y102": [10.38, 5.62, 5.24], "Y105": [8.55, 10.09, 1.3], "Cu106": [7.31, 8.46, 4.26]}}, {"charge": "−1", "unpaired_electrons": 0, "carriers": "on or beside the defect", "lowest_of_the_charges_tried_at_fermi_levels": "above 4.12 eV", "formation_energy_in_r2scan_ev": 5.28, "correction_included_in_hse06_ev": -0.08, "bonds_of_the_added_Cu": "O at 2.14, O at 2.15, Y at 2.81, Y at 3.36 Å", "unpaired_electrons_tried_in_either_method": [0], "starts": {"HSE06": 1, "r²SCAN": 22}, "largest_force_ev_per_angstrom": 0.017, "relaxed_positions_of_atoms_that_moved_over_0.15_angstrom": {"O1": [3.97, 7.54, 1.58], "O2": [3.58, -0.3, 6.24], "O3": [8.48, 5.01, 6.25], "O4": [3.59, 10.26, 1.19], "O5": [8.86, -0.28, 9.31], "O6": [5.63, 9.18, 7.41], "O7": [9.1, 0.39, 0.73], "O9": [7.48, 13.39, 3.54], "O10": [1.09, 9.74, 10.71], "O11": [6.56, 11.8, 6.32], "O12": [5.55, 11.01, 3.88], "O13": [8.24, 5.47, 9.22], "O14": [3.07, 2.72, 6.0], "O15": [9.16, 10.46, 6.34], "O17": [6.12, 7.71, 5.0], "O18": [9.85, 9.2, 11.19], "O19": [0.43, 8.58, 5.1], "O20": [8.16, 2.67, 9.39], "O21": [9.26, 7.57, 5.5], "O22": [3.7, 9.55, 9.63], "O23": [5.91, 3.07, 5.97], "O24": [5.28, 3.37, 8.64], "O25": [3.85, 4.89, 2.32], "O26": [7.35, 2.56, 0.79], "O27": [11.39, 3.59, 6.87], "O28": [2.78, 8.74, 6.99], "O29": [8.36, 8.28, 8.09], "O30": [8.53, 9.97, 3.31], "O31": [5.68, 6.04, 7.68], "O32": [11.56, 6.46, 6.84], "O33": [4.9, 6.96, 10.3], "O35": [9.88, 6.67, 3.06], "O36": [2.05, 3.52, 9.21], "O37": [0.75, 0.82, 0.43], "O38": [7.35, 8.11, 0.07], "O39": [4.61, 4.24, 11.2], "O43": [6.09, 0.38, 9.08], "O44": [7.11, 5.08, 11.84], "O46": [2.04, 10.73, 3.65], "O47": [1.86, 6.87, 10.21], "O49": [-0.4, 7.55, 9.11], "O50": [6.43, 10.91, 0.45], "O51": [6.67, 5.09, 3.15], "O53": [10.1, 0.8, 3.73], "O54": [0.48, 0.73, 6.19], "O55": [8.9, 2.0, 6.59], "O56": [0.25, 10.05, 7.72], "O57": [1.55, 4.17, 12.11], "O58": [9.8, 6.35, 0.35], "O59": [11.55, 9.57, 2.12], "O60": [4.07, 1.34, 0.26], "O61": [1.07, 2.22, 3.39], "O62": [2.81, 6.0, 7.57], "O63": [-0.1, 1.25, 9.17], "Y64": [9.48, 3.87, 7.93], "Y65": [4.81, 9.45, 5.25], "Y66": [4.8, 6.56, 3.45], "Y67": [7.53, 3.74, 4.67], "Y68": [0.51, 2.75, 10.86], "Y69": [7.96, 6.52, 1.79], "Y70": [6.08, 5.21, 9.81], "Y71": [1.53, -1.21, 5.88], "Y72": [1.56, 8.75, 8.91], "Y74": [0.9, 5.51, 8.7], "Y76": [4.89, 0.24, 2.01], "Y77": [10.43, 8.44, 7.11], "Y78": [8.96, 7.42, 10.04], "Y80": [4.41, 10.97, 8.12], "Y82": [10.34, 11.96, 7.5], "Y83": [4.28, 4.42, 6.85], "Y84": [-0.08, 5.11, 1.98], "Y85": [10.25, 8.71, 3.76], "Y86": [8.8, 4.26, -0.46], "Y87": [1.58, 2.06, 7.6], "Y89": [11.6, 7.95, 11.68], "Y90": [11.02, 2.43, 4.98], "Y91": [4.3, 7.58, 8.32], "Y93": [12.0, 0.31, 2.68], "Y94": [2.31, 8.84, 2.47], "Y95": [10.79, 11.16, 10.61], "Y96": [3.88, 2.59, 10.08], "Y97": [8.15, 11.63, 4.66], "Y98": [7.39, 6.96, 6.59], "Y100": [5.21, 8.71, 0.29], "Y101": [9.01, 2.08, 2.19], "Y102": [10.33, 5.69, 5.12], "Y104": [2.67, -0.38, 11.09], "Y105": [8.23, 9.93, 1.12], "Cu106": [6.84, 8.66, 3.22]}}]}